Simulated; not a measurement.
{"formula": "Rb4YbI6", "space_group": "R-3c", "property": "spin–orbit splittings at the band edges", "method": {"name": "r²SCAN with spin–orbit coupling", "program": "dft", "known_error": "In our tests on 11 semiconductors with no atom heavier than tellurium, r²SCAN's split-off energies were typically 5% under the measured ones (in Carrier and Wei, arXiv:cond-mat/0403409), while its gaps are usually too narrow, and its spin splittings have had only one test against measurement (Sakano et al., arXiv:1205.3005)."}, "notes": ["The bands, and so the gap, were made self-consistent with spin–orbit coupling, with no atom moved.", "The crystal has an inversion, which with time reversal keeps every level twofold, so no band's spins are split.", "The remaining notes are on the crystal's structure and ground state.", "r²SCAN binds trivalent Yb too weakly, by about 0.6 eV for each Yb atom beyond its usual error, and divalent YbCl₂ by 0.4, in our tests against measurement.", "r²SCAN puts ytterbium's filled 4f states too high, so the real gap may be much wider than r²SCAN's.", "The ground state's band edges weren't searched for again with spin–orbit coupling, so its gap with that may be too wide. The ground state's two gaps alone don't show whether spin–orbit coupling has inverted the bands.", "With spin–orbit coupling a gap in r²SCAN+rVV10 is usually too narrow, unless the bands are inverted, so it needn't be nearer the real one than the gap without."], "structure": {"cell": {"a": 13.993, "c": 17.349}, "sites": [["Rb", "6a", 0, 0, 0.25], ["Rb", "18e", 0.3817, 0, 0.25], ["Yb", "6b", 0, 0, 0], ["I", "36f", 0.0335, 0.1963, 0.396]], "relaxed_in": "r²SCAN+rVV10", "starting_structure": "a calculated one from the Materials Project"}, "values": {"r²SCAN_gap_without_the_coupling_eV": 1.08, "r²SCAN_gap_with_the_coupling_eV": 0.52, "valence_top_at": "Γ", "conduction_bottom_at": "Γ", "valence_spin_splitting_meV": 0, "valence_spin_splitting_coefficient_α_eV_Å": 0, "conduction_spin_splitting_meV": 0, "conduction_spin_splitting_coefficient_α_eV_Å": 0}, "ground_state": {"method": "r²SCAN+rVV10", "program": "dft", "energy_above_hull_meV_per_atom": 0, "magnetic_order": "none"}, "notes_on_the_results": {"notes": ["Without the coupling, neither edge is a threefold level that lies clear of the other bands, so no split-off energy is given."]}, "run_times": {"this_property": ["r²SCAN single point (22 atoms, 3×3×3 k-mesh): 31 s on 4 vCPUs (AMD EPYC).", "r²SCAN single point (22 atoms, 54 k-points): 18 s on 16 vCPUs (AMD EPYC).", "r²SCAN single point with band energies, 2 runs (22 atoms, 3×3×3 k-mesh): 22 s (bands at 16 k-points) and 30 s (bands at 25 k-points) on 16 vCPUs (AMD EPYC).", "r²SCAN+SOC single point with band energies (22 atoms, 3×3×3 k-mesh, with a search for the band edges over many further k-points): 45 s on 16 vCPUs (AMD EPYC).", "Together these used 33 vCPU-minutes."]}}